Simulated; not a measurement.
{"formula": "GaAl3As4", "space_group": "P-43m", "property": "point defect", "of": {"defect": "C on As's site"}, "method": {"name": "r²SCAN supercell at one k-point, searched from several starting structures in PBEsol, corrected for its size, and set against HSE06's band edges", "program": "VASP 6.6.1, with our DFT code for the band edges and the permittivity, and pydefect 0.10.1 for the correction", "known_error": "Twenty-four acceptors' levels were 0.26 eV from measured ones on average, and mostly too deep; formation energies were 0.5 eV off for Schottky and Frenkel pairs, nearly all in halides, and a like calculation of neutral oxygen vacancies was 0.8 eV off."}, "notes": ["Charges from +1 to −1 were calculated, in a supercell of 48 atoms whose images lie 9.8 Å apart. There, at one mean-value k-point, away from Γ, VASP relaxed eight defect structures with PBEsol, and then, with r²SCAN, the best at each charge that the defect held. A relaxation stops, often at its first step in the second functional, once it is predicted to gain under 4 meV more in the first or 8 meV in the second, and that gain is counted. One that runs out of steps may have up to 50 meV left. The size correction (after Kumagai and Oba) uses a static permittivity of 11.0.", "Only the nearest neighbours are listed, so longer bonds may be left out.", "The remaining notes are on the crystal's structure and ground state.", "The gap in r²SCAN is typically 20 to 30% too narrow, by our tests."], "caution": "Some of these results are doubtful; see the notes after them.", "structure": {"cell": {"a": 5.677}, "sites": [["Ga", "1a", 0, 0, 0], ["Al", "3c", 0, 0.5, 0.5], ["As", "4e", 0.2504, 0.2504, 0.2504]], "relaxed_in": "r²SCAN", "starting_structure": "an ordered model of a disordered alloy, made by putting other elements into a structure from the Materials Project or the Crystallography Open Database and relaxing it with the learned potential PET-OMat"}, "values": {"host_band_gap_eV": 1.9, "stable_charges": [0, -1], "transition_levels": [{"charges": "0/-1", "above_valence_band_eV": 0.07, "below_conduction_band_eV": 1.82, "kind": "shallow acceptor"}], "formation_energy_with_fermi_level_at_valence_band_top_eV": {"0": 2.1, "-1": 2.18}, "formation_energy_with_fermi_level_in_mid_gap_eV": 1.23, "growth_for_these_energies": {"favours_the_defect": "most", "chemical_potentials_from_elements_at_0_K_eV": {"C": 0.0, "As": -0.87}, "in_equilibrium_with": ["elemental C", "solid GaAs from the Materials Project", "solid Al₄C₃ from the Materials Project"]}}, "ground_state": {"method": "r²SCAN", "program": "our DFT code", "energy_above_hull_meV_per_atom": 3, "magnetic_order": "none"}, "notes_on_the_results": {"notes": ["Aligned by the mean electrostatic potential, HSE06's valence-band top lies 0.21 eV below r²SCAN's, and its conduction-band bottom 0.18 eV above r²SCAN's, whose gap is 1.51 eV with the supercell's settings. Unless it is said below, a deep level stays put while those edges move, so its depth changes by that edge's shift.", "The level (0/−1) is shallow: no deeper state of its hole was found by a search that began in PBEsol, and a hydrogen-like model with a calculated band mass of 0.67 free-electron masses binds it by roughly 0.075 eV.", "At a charge of −1, it has 3 Al at 2.02 Å and 1 Ga at 2.06 Å, where As had 1 Ga at 2.46 Å and 3 Al at 2.46 Å.", "These energies put the crystal 3 meV per atom above its competing phases of other formulas, which is within the functional's error, so it is taken as level with them, which narrows the chemical potentials' range or fixes them.", "With the Fermi level at the valence-band top, the formation energy is 3.60 eV at a charge of +1. By these runs that charge is never stable, and in a larger cell the defect may not keep it."]}, "run_times": {"this_property": ["Our DFT code, r²SCAN single point (8 atoms, 54 k-points): 6 s on 4 vCPUs (AMD EPYC).", "Our DFT code, HSE06 single point with band energies (8 atoms, 54 k-points, bands at 1 k-point): 14 s on 16 vCPUs (AMD EPYC).", "Our DFT code, r²SCAN single point with band energies (8 atoms, 5×5×5 k-mesh, bands at 4 k-points): 4 s on 4 vCPUs (AMD EPYC).", "Our DFT code, r²SCAN DFPT Γ-point phonons, permittivity and Born charges with their ground state (8 atoms, 5×5×5 k-mesh, 5×5×5 k-mesh for the density and further k-points of its own for the field's response): 24 s on 16 vCPUs (AMD EPYC).", "pydefect, finite-size charge corrections, 7 runs: 2 s each on 4 vCPUs (AMD EPYC), summing to 14 s.", "Its runs, timed or not, include those on the perfect crystal, and any on an element, but not those behind its hull of competing phases."]}}